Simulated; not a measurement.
{"formula": "SrMg3SiN4", "space_group": "I4_1/a", "property": "point defect", "of": {"defect": "La on Sr's site"}, "method": {"name": "HSE06 supercell at one k-point, with the atoms held where r²SCAN left them after a search in PBEsol, and corrected for its size", "program": "VASP 6.6.1, with our DFT code for the band gap and the permittivities, and pydefect 0.10.1 for the correction"}, "notes": ["Charges from +1 to −1 were calculated, in a supercell of 72 atoms whose images lie 10.6 Å apart. There, at one mean-value k-point, away from Γ, VASP relaxed 13 defect structures with PBEsol, and then, with r²SCAN, the best at each charge that the defect held. A relaxation stops, often at its first step in the second functional, once it is predicted to gain under 4 meV more in the first or 8 meV in the second, and that gain is counted. One that runs out of steps may have up to 50 meV left. The size correction (after Kumagai and Oba) uses a static permittivity of 16.7 to 17.1 by axis.", "VASP then ran HSE06 on four of the defect's structures and on the perfect cell, with the atoms held. Those are the states that were stable in r²SCAN or might become so, with any other spin that lay lowest in PBEsol but that neither of the two could hold, and the hybrid hasn't tested any other charge. The valence-band top is the perfect cell's highest level, moved by r²SCAN's step from its k-point to the true top, and the gap of 3.8 eV is HSE06's by our DFT code.", "Where La has a partly filled d or f shell, its levels are less sure, since its structures and spins come from semilocal functionals, and a hybrid too can misplace such a shell.", "Each charge's spin was chosen at a k-point that splits degenerate levels, and in PBEsol unless another came close there, so a higher one may be the true one. Only the nearest neighbours are listed, so longer bonds may be left out.", "The remaining notes are on the crystal's structure and ground state.", "The gap in r²SCAN is typically 20 to 30% too narrow, by our tests."], "caution": "Some of these results are doubtful; see the notes after them.", "values": {"host_band_gap_eV": 3.76, "stable_charges": null, "transition_levels": [{"charges": "+1/0", "above_valence_band_eV": null, "below_conduction_band_eV": null}, {"charges": "0/-1", "above_valence_band_eV": null, "below_conduction_band_eV": null}]}, "structure": {"origin_choice": 2, "cell": {"a": 11.519, "c": 13.543}, "sites": [["Sr", "16f", 0.2393, 0.0113, 0.3248], ["Mg", "16f", 0.0032, 0.3898, 0.8204], ["Mg", "16f", 0.0213, 0.4104, 0.5604], ["Mg", "16f", 0.0264, 0.4044, 0.0621], ["Si", "16f", 0.0358, 0.427, 0.3064], ["N", "16f", 0.0436, 0.096, 0.4171], ["N", "16f", 0.0531, 0.0767, 0.2001], ["N", "16f", 0.0804, 0.0749, 0.6856], ["N", "16f", 0.0934, 0.086, 0.9485]], "relaxed_in": "r²SCAN", "starting_structure": "a measured one from the Crystallography Open Database"}, "ground_state": {"method": "r²SCAN", "program": "our DFT code", "energy_above_hull_meV_per_atom": 0, "magnetic_order": "none"}, "notes_on_the_results": {"notes": ["The study in r²SCAN has these doubts. At a charge of 0 the electron settles on La, whose empty 4f levels r²SCAN puts too low, so that charge's energy and levels aren't settled. The hybrid ran only on its structures, so a level beside a charge of 0 isn't settled here either.", "As the Fermi level rises through the gap, the defect's charge seems to go from +1 to 0, then −1. (+1/0) isn't settled: at a charge of 0, the study in r²SCAN, with self-interaction taken out, traps its electron, and the hybrid binds it less than that study does, and by under 0.6 eV if at all, on a structure from that study. Whatever that state's energy, the charges +1 and −1 cross 3.53 eV above the valence-band top and 0.23 eV below the conduction-band bottom, so the donor level is at least that deep. (0/−1) isn't settled: at a charge of 0, the study in r²SCAN, with self-interaction taken out, traps its electron, and the hybrid binds it less than that study does, and by under 0.6 eV if at all, on a structure from that study. The charge of −1 may not be stable at all, since the state at a charge of 0 may lie lower.", "Counting from the valence-band top, the study from r²SCAN's energies, in the same gap, has (+1/0) at 3.04 eV. That study's energy at a charge of 0 isn't plain r²SCAN's, whose self-interaction tends to spread a carrier. The trapped electron's energy is taken from its orbital, as calculated in the same structure without that carrier. Not all of that study's levels are settled.", "At a charge of +1, it has 7 N at 2.59 to 3.04 Å, 1 Mg at 3.21 Å and 2 Si at 3.22 to 3.25 Å, where Sr had 7 N at 2.64 to 2.97 Å, 1 Mg at 3.17 Å and 2 Si at 3.21 Å. At a charge of −1, with two unpaired electrons and 41% of the atoms' spin on one La, it has 7 N at 2.67 to 3.04 Å, 3 Si at 3.19 to 3.24 Å and 2 Mg at 3.20 to 3.22 Å, where Sr had 7 N at 2.64 to 2.97 Å, 2 Mg at 3.17 to 3.22 Å and 3 Si at 3.20 to 3.26 Å.", "With self-interaction taken out, the study in r²SCAN traps an electron 0.72 eV from the conduction-band bottom, at a charge of 0. Methods can differ by half an eV or more on such a carrier, even on one structure.", "These further numbers aren't settled. A state at a charge of 0 isn't counted, since a carrier is bound less than in r²SCAN with its self-interaction taken out. If it is counted, then by HSE06's own states, at +1, 0 and −1, (+1/0) lies 0.39 eV below the conduction-band bottom, and (0/−1) lies 0.06 eV below the conduction-band bottom.", "No starting structure put a second electron into the first one's distortion, so a state with two may lie lower than any here, which would deepen its level or add one.", "HSE06 often makes so wide a gap too narrow, by a few tenths of an eV or, in the widest, by over 2 eV, so levels may lie further from one edge or both than is given, and one just inside the true gap may be missed."], "on_the_method": {"known_error": "Twenty donors' levels were 0.13 eV from measured ones on average, but the eight deeper than 0.1 eV were 0.3 off and the worst 1.2."}}, "run_times": {"this_property": ["Our DFT code, r²SCAN single point (72 atoms, 16 k-points): 28 s on 4 vCPUs (Intel Xeon 6975P-C).", "Our DFT code, HSE06 single point with band energies (72 atoms, 2×2×2 k-mesh, bands at 2 k-points): 3.5 min on 32 vCPUs (AMD EPYC).", "Our DFT code, r²SCAN single point with band energies (72 atoms, 3×3×3 k-mesh, bands at 4 k-points): 13 s on 16 vCPUs (AMD EPYC).", "Our DFT code, r²SCAN DFPT Γ-point phonons, permittivity and Born charges with their ground state (72 atoms, 16 k-points, further k-points of its own for the field's response): 5.7 min on 16 vCPUs (AMD EPYC).", "pydefect, finite-size charge corrections, 20 runs: 2 to 3 s each on 4 vCPUs (AMD EPYC), summing to 54 s.", "Its runs, timed or not, include those on the perfect crystal, and the semilocal search for the defect's structures."]}}